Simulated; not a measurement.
{"formula": "La2Co2Br", "space_group": "P-6m2", "property": "Bader charges", "method": {"name": "r²SCAN, with Bader's analysis of the density", "program": "our DFT code", "known_error": "In our tests on over 100 crystals, our DFT code's and VASP's mean charges of an element differed by 0.01 e in the median, and by about 0.3 e at most, in perchlorates, where our DFT code's match a calculation with all the electrons."}, "notes": ["Sites are numbered by element in the order of the structure's list, and are given only where an element's atoms differ by 0.05 e or more.", "A Bader charge is not an oxidation state: in a salt it's usually smaller, and in an alloy it also counts how the atoms share the space.", "Our own script averages the atoms' charges, and gives any maximum of the density on a bond between two like atoms of a non-metal or metalloid to those atoms.", "Electrons between the atoms, as in an electride, count as an atom's unless the density has a maximum there.", "The remaining notes are on the crystal's structure and ground state.", "r²SCAN can give a metal moments that are too large, or that the real one lacks, and can choose the wrong order."], "caution": "The crystal's structure or ground state is in some doubt; see the notes after the results.", "structure": {"cell": {"a": 4.068, "c": 8.678}, "sites": [["La", "2g", 0, 0, 0.2219], ["Co", "1c", "1/3", "2/3", 0], ["Co", "1e", "2/3", "1/3", 0], ["Br", "1d", "1/3", "2/3", 0.5]], "relaxed_in": "r²SCAN", "starting_structure": "a calculated one, made by putting other elements into a structure from the Materials Project or the Crystallography Open Database and relaxing it with the learned potential PET-OMat"}, "values": {"mean_charges_e": {"La": 1.35, "Co": -0.92, "Br": -0.86}, "charges_of_unlike_sites_e": {"Co1": -0.88, "Co2": -0.97}, "mean_basin_volumes_Å3": {"La": 25.1, "Co": 19.3, "Br": 35.5}}, "ground_state": {"method": "r²SCAN", "program": "our DFT code", "energy_above_hull_meV_per_atom": 0, "magnetic_order": "ferromagnetic", "kind_of_order_is_decided_in_this_method": false}, "notes_on_the_results": {"notes": ["The remaining notes are on the crystal's structure and ground state.", "The magnetic order is undecided, since the lowest states are too close to rank with confidence."]}, "run_times": {"this_property": ["Our DFT code, r²SCAN single point with Bader charges (5 atoms, 864 k-points, spin-polarised): 2.3 min on 4 vCPUs (Intel Xeon)."]}}